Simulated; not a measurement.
{"formula": "ScRh4Sn3", "space_group": "I4/mmm", "property": "plasma frequency and Fermi velocity", "method": {"name": "r²SCAN", "program": "The DFT code and BoltzTraP2 26.3.1", "known_error": "In our tests on 28 metals, its plasma frequencies missed the measured ones by 13% in the median and were mostly too high, most of all in the magnets Fe and FeSn, at 1.7 and 2.6 times the measured."}, "notes": ["BoltzTraP2 interpolated the bands from 2360 irreducible k-points. The sums over the Fermi surface are at 300 K, without spin–orbit coupling. The plasma frequency is Drude's, unscreened. All electrons are taken to have one mean free path λ, which isn't calculated. Correlations that make electrons heavier are left out."], "values": {"plasma_frequency_eV": 3.19, "rms_fermi_velocity_1e5_m_per_s": 3.59, "resistivity_times_mean_free_path_1e-16_ohm_m2": 19.5, "lowest_plasma_frequency_eV": 2.89, "highest_plasma_frequency_eV": 3.33, "resistivity_times_mean_free_path_along_best_axis_1e-16_ohm_m2": 17.0, "resistivity_times_mean_free_path_along_worst_axis_1e-16_ohm_m2": 27.3}, "structure": {"cell": {"a": 4.37, "c": 13.948}, "sites": [["Sc", "2a", 0, 0, 0], ["Rh", "8g", 0, 0.5, 0.1263], ["Sn", "2b", 0, 0, 0.5], ["Sn", "4e", 0, 0, 0.2484]], "relaxed_in": "r²SCAN", "starting_structure": "a calculated one from the Alexandria database"}, "ground_state": {"method": "r²SCAN", "program": "dft", "energy_above_hull_meV_per_atom": 97, "magnetic_order": "none"}, "notes_on_the_results": {"notes": ["The plasma frequency is 3.33 eV in the ab plane and 2.89 along c, with a root mean square of 3.19. On their own k-mesh, these sums have 0.51 states per eV and atom at the Fermi level.", "The resistivity times λ is 17.0 × 10⁻¹⁶ Ω m² in the ab plane and 27.3 along c, with a harmonic mean of 19.5."]}, "run_times": {"this_property": ["r²SCAN single point with band energies, 2 runs (8 atoms, 400 k-points): 24 s (bands at 161 k-points) and 27 s (bands at 65 k-points) on 4 vCPUs (Intel Xeon).", "r²SCAN single point with band energies, 8 runs (8 atoms, 400 k-points): from 6 s (bands at 330 k-points) to 46 s (bands at 957 k-points) on 16 vCPUs, summing to 2.4 min.", "BoltzTraP2, band interpolation and Boltzmann transport, 5 runs (8 atoms, 5 bands): from 4 s (65 irreducible k-points) to 43 s (2,360 irreducible k-points) on 4 vCPUs (AMD EPYC), summing to 71 s.", "Together these used 47 vCPU-minutes."]}}